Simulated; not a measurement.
{"formula": "Sr2Pd2Bi", "space_group": "Immm", "property": "plasma frequency and Fermi velocity", "method": {"name": "r²SCAN+rVV10", "program": "The DFT code and BoltzTraP2 26.3.1", "known_error": "In our tests on 28 metals, its plasma frequencies missed the measured ones by 13% in the median and were mostly too high, most of all in the magnets Fe and FeSn, at 1.7 and 2.6 times the measured."}, "notes": ["BoltzTraP2 interpolated the bands from 677 irreducible k-points. The sums over the Fermi surface are at 300 K, without spin–orbit coupling. The plasma frequency is Drude's, unscreened. All electrons are taken to have one mean free path λ, which isn't calculated. Correlations that make electrons heavier are left out."], "structure": {"cell": {"a": 4.678, "b": 6.075, "c": 9.053}, "sites": [["Sr", "4i", 0, 0, 0.2962], ["Pd", "4g", 0, 0.2768, 0], ["Bi", "2b", 0, 0.5, 0.5]], "relaxed_in": "r²SCAN+rVV10", "starting_structure": "a calculated one from the Alexandria database"}, "values": {"plasma_frequency_eV": 3.67, "rms_fermi_velocity_1e5_m_per_s": 5.39, "resistivity_times_mean_free_path_1e-16_ohm_m2": 22.7, "lowest_plasma_frequency_eV": 0.65, "highest_plasma_frequency_eV": 5.35, "resistivity_times_mean_free_path_along_best_axis_1e-16_ohm_m2": 12.5, "resistivity_times_mean_free_path_along_worst_axis_1e-16_ohm_m2": 377}, "ground_state": {"method": "r²SCAN+rVV10", "program": "dft", "energy_above_hull_meV_per_atom": 58, "magnetic_order": "none"}, "notes_on_the_results": {"notes": ["The plasma frequency is 5.35 eV along a, 3.36 along b and 0.65 along c, with a root mean square of 3.67. On their own k-mesh, these sums have 0.46 states per eV and atom at the Fermi level.", "The resistivity times λ is 12.5 × 10⁻¹⁶ Ω m² along a, 20.3 along b and 377 along c, with a harmonic mean of 22.7."]}, "run_times": {"this_property": ["r²SCAN+rVV10 single point with band energies (5 atoms, 432 k-points, bands at 102 k-points): 14 s on 4 vCPUs (AMD EPYC).", "r²SCAN+rVV10 single point with band energies, 4 runs (5 atoms, 432 k-points): from 9 s (bands at 677 k-points) to 12 s (bands at 320 k-points) on 16 vCPUs (AMD EPYC), summing to 42 s.", "BoltzTraP2, band interpolation and Boltzmann transport, 3 runs (5 atoms, 2 bands): from 4 s (102 irreducible k-points) to 6 s (677 irreducible k-points) on 4 vCPUs (AMD EPYC), summing to 14 s.", "Together these used 13 vCPU-minutes."]}}